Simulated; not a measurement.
{"formula": "Rb2O", "space_group": "Fm-3m", "property": "surface energy and band edges", "of": {"face": "(1 1 1)", "termination": "Rb, with O at 0.97 Å beneath it as cut"}, "method": {"name": "r²SCAN+rVV10 on a slab, with HSE06 for the band edges that are marked so", "program": "dft", "known_error": "In our tests on ten faces, ionisation energies were on average 0.4 eV off in HSE06 and 0.8 in r²SCAN, and up to 1.1 and 1.7 too low (MgO), and seven faces' affinities 0.3 and 0.4 eV off on average, and up to 0.9 and 1.2; the surface energy is untested."}, "notes": ["The band edges are the crystal's own, and leave out the face's states in the gap.", "The cut breaks 10.3 Rb–O (2.90 Å) bonds per nm², for the two new faces together.", "The slab is bare and stoichiometric. A learned potential (PET-OMat) chose its cut and starting positions, from which r²SCAN+rVV10 relaxed it, with its middle held. A reconstruction may have been missed.", "The remaining notes are on the crystal's structure and ground state.", "The gap in r²SCAN+rVV10 is typically 20 to 30% too narrow, by our tests."], "caution": "Some of these results are doubtful; see the notes after them.", "values": {"surface_energy_J_per_m2": 0.28, "ionisation_energy_eV": 1.74, "electron_affinity_eV": -0.05, "ionisation_energy_hse06_eV": 2.17, "electron_affinity_hse06_eV": -0.61, "gap_at_face_eV": 0.88, "empty_surface_states_below_conduction_bottom_eV": 0.92, "tensile_surface_stress_averaged_over_directions_N_per_m": 1.1, "outer_atoms_move_out_from_slab_middle_A": {"Rb": 0.11}}, "structure": {"cell": {"a": 6.691}, "sites": [["Rb", "8c", 0.25, 0.25, 0.25], ["O", "4a", 0, 0, 0]], "relaxed_in": "r²SCAN+rVV10", "starting_structure": "a measured one from the Crystallography Open Database", "slab": {"atoms": 18, "thickness_A": 23.2, "surface_cell": {"a": 4.73, "b": 4.73, "gamma": 120.0}}}, "ground_state": {"method": "r²SCAN+rVV10", "program": "dft", "energy_above_hull_meV_per_atom": 0, "magnetic_order": "none"}, "notes_on_the_results": {"notes": ["The ionisation energy lies outside the usual range, so it may be wrong.", "The lowest of the face's empty states lies only 0.87 eV under the vacuum level, and so may reach well outside the face."]}, "run_times": {"this_property": ["The learned potential PET-OMat, first guess at the structure, which DFT may not use (3 atoms): 7 s on 4 vCPUs (Intel Xeon).", "The learned potential PET-OMat, screening and relaxations of candidate slabs, 3 runs (at most 128 atoms): from 46 s (1 face) to 3.1 min (8 faces) on 16 vCPUs (AMD EPYC), summing to 4.8 min.", "r²SCAN+rVV10 relaxation in a fixed cell, 2 runs (cell with vacuum, 5 steps): 8 s (12 atoms, 16 k-points) and 2.7 min (42 atoms, 8 k-points) on 4 vCPUs (Intel Xeon).", "r²SCAN+rVV10 relaxation in a fixed cell, 6 runs (cell with vacuum): from 9 s (18 atoms, 25 k-points, 2 steps) to 63 s (42 atoms, 15 k-points, 5 steps) on 16 vCPUs, summing to 3.5 min.", "r²SCAN+rVV10 single point, 11 runs: from 5 s (3 atoms, 165 k-points) to 2.1 min (42 atoms, 18 k-points, cell with vacuum) on 4 vCPUs, summing to 4.7 min.", "r²SCAN+rVV10 single point, 5 runs (cell with vacuum): from 11 s (30 atoms, 8 k-points) to 47 s (60 atoms, 18 k-points) on 16 vCPUs, summing to 2.4 min.", "r²SCAN+rVV10 single point with band energies, 4 runs (cell with vacuum): from 12 s (18 atoms, 36 k-points, bands at 12 k-points) to 68 s (60 atoms, 18 k-points, bands at 18 k-points) on 16 vCPUs (Intel Xeon), summing to 2.6 min.", "r²SCAN+rVV10 single point with band energies (3 atoms, 5×5×5 k-mesh, bands at 1 k-point): 4 s on 4 vCPUs (Intel Xeon).", "HSE06 single point with band energies (3 atoms, 5×5×5 k-mesh, bands at 2 k-points): 5 s on 16 vCPUs (Intel Xeon).", "HSE06 single point, 4 runs (cell with vacuum): from 11 s (12 atoms, 16 k-points) to 3.1 min (42 atoms, 8 k-points) on 16 vCPUs (Intel Xeon), summing to 6.0 min.", "Together these used 5.7 vCPU-hours.", "These runs were for 4 cuts of its faces together."]}}